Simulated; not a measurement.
{"formula": "Sn4SI6", "space_group": "C2/m", "property": "relaxed structure and formation energy", "method": {"name": "r²SCAN+rVV10", "program": "our DFT code", "known_error": "On layered crystals in our tests, it missed measured formation enthalpies by 0.08 eV per atom and volumes by 1.9% on average. Its competing phases and elements may have used any of our builds. Put on one zero, their energies agreed within 0.13 meV per atom in nine of ten, but about one magnetic run in fifty ended in another state."}, "notes": ["A learned potential took the relaxation's first steps, and DFT finished it. No distortion of lower symmetry was looked for, except any that an order of spins or orbitals brings, so the crystal may be unstable against one.", "The values with spin–orbit coupling rest on a further run, with no atom moved. All the others leave it out. In our tests on six compounds, our DFT code and VASP differed by 0.01 eV per atom on average in the coupling's effect on the formation energy.", "The hull is built from a list of measured and predicted phases of these elements, in the same method. Most of those were relaxed by a learned potential and then loosely by DFT, which in a few left the potential's cell as it was.", "A label such as Sn1 counts that element's sites, in the structure's order.", "Our list of phases has no other structure of this formula, so none was compared.", "The gap of a halide in r²SCAN+rVV10 is typically 25 to 35% too narrow, by our tests.", "With spin–orbit coupling a gap in r²SCAN+rVV10 is usually too narrow, so it needn't be nearer the real one than the gap without."], "caution": "Some of these results are doubtful; see the notes after them.", "structure": {"cell": {"a": 14.187, "b": 4.409, "c": 25.246, "beta": 93.5}, "sites": [["Sn", "4i", 0.0359, 0, 0.2161], ["Sn", "4i", 0.1306, 0, 0.4834], ["Sn", "4i", 0.2048, 0, 0.6457], ["Sn", "4i", 0.2783, 0, 0.084], ["S", "4i", 0.2768, 0, 0.5518], ["I", "4i", 0.0611, 0, 0.899], ["I", "4i", 0.1377, 0, 0.3347], ["I", "4i", 0.3197, 0, 0.8179], ["I", "4i", 0.3568, 0, 0.9744], ["I", "4i", 0.3979, 0, 0.2519], ["I", "4i", 0.4307, 0, 0.4176]], "relaxed_in": "r²SCAN+rVV10", "before_relaxation": {"source": "a measured one from the Crystallography Open Database", "space_group": "C2/m", "cell": {"a": 14.129, "b": 4.425, "c": 25.148, "beta": 93.42}, "sites": [["Sn", "4i", 0.0348, 0, 0.2163], ["Sn", "4i", 0.1304, 0, 0.4819], ["Sn", "4i", 0.2032, 0, 0.6453], ["Sn", "4i", 0.2766, 0, 0.0844], ["S", "4i", 0.2752, 0, 0.5515], ["I", "4i", 0.0612, 0, 0.8987], ["I", "4i", 0.1381, 0, 0.3352], ["I", "4i", 0.32, 0, 0.8164], ["I", "4i", 0.3572, 0, 0.9746], ["I", "4i", 0.3969, 0, 0.252], ["I", "4i", 0.433, 0, 0.4185]]}}, "values": {"formation_energy_eV_per_atom": -0.525, "energy_above_hull_meV_per_atom": 4, "cohesive_energy_eV_per_atom": 2.86, "band_gap_eV": 1.38, "gap_is_direct": false, "least_direct_gap_eV": 1.46, "density_g_per_cm3": 5.34, "volume_Å3_per_atom": 35.82, "magnetic_order": "none", "formation_energy_with_spin_orbit_eV_per_atom": -0.506, "band_gap_with_spin_orbit_eV": 1.26, "least_direct_gap_with_spin_orbit_eV": 1.34, "dimensions_of_bonding": 2, "is_polar": false, "nearest_neighbours_Å": {"Sn–S": 2.62, "Sn–I": 3.05}, "neighbours": {"Sn1": "6 I at 3.12 to 3.24 Å [SnI₆ octahedron]", "Sn2": "3 S (1 at 2.62 and 2 at 2.74 Å), 5 I (2 at 3.48, 1 at 3.76 and 2 at 3.88 Å) and 1 Sn at 3.85 Å", "Sn3": "1 S at 2.64 Å and 4 I (2 at 3.16 and 2 at 3.28 Å) [2 more I at 3.76 Å]", "Sn4": "7 I (5 at 3.05 to 3.22 and 2 at 3.65 Å)", "S": "4 Sn (1 at 2.62, 1 at 2.64 and 2 at 2.74 Å)", "I1 and I4": "3 Sn at 3.05 to 3.22 Å", "I2": "4 Sn (2 at 3.16, 1 at 3.24 and 1 at 3.76 Å)", "I3": "4 Sn (2 at 3.16 and 2 at 3.65 Å, the nearest two 88° apart)", "I5": "2 Sn at 3.12 Å (90° apart)", "I6": "6 Sn (2 at 3.28, 2 at 3.48 and 2 at 3.88 Å)"}, "lowest_mixture_of_other_formulas": [{"formula": "SnI2", "space_group": "P3m1", "share_of_atoms": 0.545, "formation_energy_eV_per_atom": -0.523, "structure_is_by_analogy": true}, {"formula": "Sn2SI2", "space_group": "Pnma", "share_of_atoms": 0.455, "formation_energy_eV_per_atom": -0.536, "structure_is_from": "the Materials Project"}], "energy_above_that_mixture_meV_per_atom": 4}, "measured": ["Measured at an unlisted temperature: a = 14.129 Å, b = 4.425 Å, c = 25.148 Å and β = 93.42° (Zeitschrift für Naturforschung B 33, 479, 1978; COD 7221344). The relaxed volume is 0.4% larger. In the measured cell, the relaxed fractional coordinates put every atom within 0.04 Å of its measured place.", "Measured on Sn4SI6 (monoclinic): density 5.31 g/cm³ (directly measured density).", "Measured on Sn4SI6 (monoclinic): density 5.366 g/cm³ (X-ray density).", "Measured: volume 35.67 Å³/atom (diffraction)."], "notes_on_the_results": {"notes": ["Through its 0 to 3 S and 4 to 7 I, each Sn shares faces with 0 to 4 Sn, edges with 3 to 7 Sn, and corners with 4 to 7 Sn.", "The strongest bonds, judged by their lengths, form layers, and the shortest contact between those is Sn–I at 3.65 Å.", "The formation energy is relative to grey Sn, orthorhombic S₈ and solid I₂.", "No moments survive from a start with parallel spins.", "The band gap is indirect, from a point near k = (0.02, 0.21, −0.47) to the zone-boundary point k = (1, 0, 0). The least direct gap lies at the zone-boundary point k = (1, 0, 0). Here k is in the reciprocal axes of the conventional cell.", "Its band edges weren't searched for again with spin–orbit coupling, so its gap with that may be too wide."]}, "run_times": {"relaxation_and_ground_state": ["Our DFT code, r²SCAN+rVV10 single point, 2 runs (22 atoms): 22 s (15 k-points, spin-polarised) and 74 s (12 k-points) on 4 vCPUs (AMD EPYC).", "Our DFT code, r²SCAN+rVV10 relaxation (22 atoms, 15 k-points, 8 steps): 5 s on one H100 GPU.", "Our DFT code, r²SCAN+rVV10 relaxation (22 atoms, 48 k-points, 2 steps): 29 s on 4 vCPUs (AMD EPYC).", "Our DFT code, r²SCAN+rVV10 single point with band energies, 4 runs (22 atoms, 15 k-points): from 23 s (bands at 15 k-points) to 67 s (bands at 43 k-points) on 4 vCPUs, summing to 2.7 min.", "Our DFT code, r²SCAN+rVV10+SOC single point with band energies (22 atoms, 12 k-points, bands at 11 k-points): 4 s on one H100 GPU.", "Together these used 19 vCPU-minutes and 9 s of an H100."]}}